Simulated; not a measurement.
{"formula": "CeTe2S", "space_group": "Cmcm", "property": "plasma frequency and Fermi velocity", "method": {"name": "r²SCAN+rVV10", "program": "The DFT code and BoltzTraP2 26.3.1", "known_error": "In our tests on 28 metals, its plasma frequencies missed the measured ones by 13% in the median and were mostly too high, most of all in the magnets Fe and FeSn, at 1.7 and 2.6 times the measured."}, "notes": ["BoltzTraP2 interpolated the bands from 5522 irreducible k-points. The sums over the Fermi surface are at 300 K, without spin–orbit coupling. The plasma frequency is Drude's, unscreened. All electrons are taken to have one mean free path λ, which isn't calculated. Correlations that make electrons heavier are left out.", "These are the figures of the magnetic order that is given, and can change much with that order.", "Where Ce's 4f states lie at the Fermi level, their correlation can make the real velocity and plasma frequency far lower.", "The remaining notes are on the crystal's structure and ground state.", "r²SCAN leaves the 4f electron of trivalent Ce at the Fermi level, which can make an insulator a metal. A partly filled 4f shell has several states in r²SCAN, and a calculation can end in one that is up to 0.1 eV per atom above the lowest.", "r²SCAN+rVV10 can give a metal moments that are too large, or that the real one lacks, and can choose the wrong order."], "caution": "Some of these results are doubtful; see the notes after them.", "values": {"plasma_frequency_eV": 5.72, "rms_fermi_velocity_1e5_m_per_s": 13.0, "resistivity_times_mean_free_path_1e-16_ohm_m2": 20.0, "lowest_plasma_frequency_eV": 0.19, "highest_plasma_frequency_eV": 7.02, "resistivity_times_mean_free_path_along_best_axis_1e-16_ohm_m2": 13.3, "resistivity_times_mean_free_path_along_worst_axis_1e-16_ohm_m2": null}, "structure": {"cell": {"a": 4.247, "b": 24.972, "c": 4.245}, "sites": [["Ce", "4c", 0, 0.1823, 0.25], ["Te", "4c", 0, 0.5754, 0.25], ["Te", "4c", 0, 0.9246, 0.25], ["S", "4c", 0, 0.2953, 0.25]], "relaxed_in": "r²SCAN+rVV10", "starting_structure": "a calculated one from the Alexandria database"}, "ground_state": {"method": "r²SCAN+rVV10", "program": "dft", "energy_above_hull_meV_per_atom": 0, "magnetic_order": "antiferromagnetic", "kind_of_order_is_decided_in_this_method": false}, "notes_on_the_results": {"notes": ["The plasma frequency is 7.02 eV along a, 7.00 along c and 0.19 along b, with a root mean square of 5.72. On their own k-mesh, these sums have 0.21 states per eV and atom at the Fermi level.", "The resistivity times λ is 13.3 × 10⁻¹⁶ Ω m² along a, 13.3 along c and 16000 along b, with a harmonic mean of 20.0. A product of over 999 isn't given as a value, since it is only rough, and the k-mesh's noise can make it far too low.", "A plasma frequency under 0.2 eV may be mostly the k-mesh's noise.", "The remaining notes are on the crystal's structure and ground state.", "The magnetic order is undecided, since the states that were compared may fill their orbitals differently."]}, "run_times": {"this_property": ["r²SCAN+rVV10 single point with band energies, 22 runs (16 atoms, 216 k-points, spin-polarised): from 1.7 min (bands at 320 k-points) to 14 min (bands at 552 k-points) on 16 vCPUs, summing to 2.0 h.", "BoltzTraP2, band interpolation and Boltzmann transport, 4 runs (16 atoms, 20 bands): from 13 s (85 irreducible k-points) to 31 s (1,938 irreducible k-points) on 4 vCPUs (Intel Xeon), summing to 79 s.", "BoltzTraP2, band interpolation and Boltzmann transport (16 atoms, 20 bands, 5,522 irreducible k-points): 77 s on 32 vCPUs (AMD EPYC).", "Together these used 33 vCPU-hours."]}}